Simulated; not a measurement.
{"formula": "Ti3V3Sb2", "space_group": "R32", "property": "orbital make-up of the electronic states", "method": {"name": "r²SCAN, with Löwdin's projections of the states", "program": "our DFT code", "known_error": "In our tests on 61 crystals, our DFT code and VASP agreed within 0.05 eV on a centre and 1 point on a share nine times in ten, but another choice of orbitals often changes a share by 10 to 60% of itself, and typically moves a centre by 0.1 eV, or by 0.3 for an early metal's d and 0.7 for a metal's p."}, "notes": ["Our DFT code projects the states on free atoms' orbitals, made orthogonal by Löwdin's method, and our own script averages over energy, so counts and shares are approximate.", "A shell's centre is the mean energy of the middle 80% of its filled states, over all its element's atoms, and its marks are the means around their 10% and 90% points. Its count includes its share of the bonds, so a formally empty shell has one too.", "Energies are from the Fermi level, and states are counted down to −17 eV. A shell may have gaps between its marks, so its centre is a mean and needn't be a level. Weight in a distant band can pull a mark far out, and the centre too.", "Densities of states are of both spins, and are converged to about 5%, except beside narrow peaks and in dips. Those at the Fermi level are averaged over about 0.1 eV, so beside a steep edge they take in its tail.", "The rest of the states lies in shells that aren't named, such as most elements' outer s, or in no orbital, as between the atoms. Most metals' empty p shells aren't projected on, so their neighbours' counts and shares take in part of that weight.", "These states are calculated without spin–orbit coupling, which would split Sb 5p.", "The remaining notes are on the crystal's structure and ground state.", "r²SCAN can give a metal moments that are too large, or that the real one lacks, and can choose the wrong order."], "caution": "The crystal's structure or ground state is in some doubt; see the notes after the results.", "values": {"filled_shells": {"Ti 3d": {"electrons_per_atom": 3.1, "centre_eV": -1.43, "lower_mark_eV": -4.3, "upper_mark_eV": -0.2}, "V 3d": {"electrons_per_atom": 4.1, "centre_eV": -1.37, "lower_mark_eV": -3.6, "upper_mark_eV": -0.3}, "Sb 5s": {"electrons_per_atom": 1.5, "centre_eV": -10.74, "lower_mark_eV": -11.3, "upper_mark_eV": -8.9}, "Sb 5p": {"electrons_per_atom": 3.8, "centre_eV": -4.26, "lower_mark_eV": -5.7, "upper_mark_eV": -2.4}}, "states_at_the_fermi_level_per_eV_per_atom": 1.08, "mean_states_per_eV_per_atom_in_ranges_from_the_fermi_level": {"−1.5 to 0 eV": 1.15, "−0.3 to 0 eV": 1.27, "0 to 0.3 eV": 1.07, "0 to 1.5 eV": 0.8}, "shares_at_the_fermi_level_percent": {"Ti 3d": 46, "V 3d": 42, "Sb 5p": 2, "the rest": 9}, "states_at_the_fermi_level_per_eV_per_atom_of_its_element": {"Ti 3d": 1.33, "V 3d": 1.22, "Sb 5s": 0.011, "Sb 5p": 0.094}}, "structure": {"cell": {"a": 7.208, "c": 8.737}, "sites": [["Ti", "9d", 0.7497, 0, 0], ["V", "9e", 0.2531, 0, 0.5], ["Sb", "6c", 0, 0, 0.2519]], "relaxed_in": "r²SCAN", "starting_structure": "a calculated one from the Open Quantum Materials Database"}, "ground_state": {"method": "r²SCAN", "program": "our DFT code", "energy_above_hull_meV_per_atom": 53, "magnetic_order": "antiferromagnetic"}, "notes_on_the_results": {"notes": ["Within 1.5 eV of the Fermi level the density of states, per eV and atom and averaged over about 0.1 eV, is highest (1.42) at −0.25 eV. It stays above half of that from −2.03 to +0.33 eV, which reaches beyond those 1.5 eV. Within 1.5 eV of the Fermi level it is lowest (0.50) at +0.45 eV.", "The remaining notes are on the crystal's structure and ground state.", "In its magnetic order, a distortion strains the crystal by up to 0.2%, which is averaged out in the structure that is given."]}, "run_times": {"this_property": ["Our DFT code, r²SCAN single point with density of states (16 atoms, 196 k-points, 1,183-point k-mesh for the density of states, spin-polarised): 6.3 min on 16 vCPUs (AMD EPYC)."]}}